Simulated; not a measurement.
{"material": "amorphous SiO₂/largely crystalline HfO₂ with an oxide layer of B", "family": "dipole layers between amorphous silica and largely crystalline hafnia", "design": {"dopant": "B", "codopant": null, "share": 50}, "added_cations_1e14_per_cm2": {"B": 7.26}, "method": "Learned potentials made this structure. NEP89 quenched the two films, and PET-MAD relaxed them, and then, with every mass set to 25 u, melted the middle of the stack at 5000 K, held it at 3200 K for 4.5 ps, cooled it to 1400 K in 9 ps and then to 100 K, and relaxed it. r²SCAN at 500 eV (PAW, Γ point, dipole correction) then relaxed it for up to 12 steps, towards 0.12 eV/Å. Atoms tagged 0 stayed where the potentials put them, and those tagged 2 moved as one body. A threshold shift is the vacuum step of a blank, which is the same stack with a layer of HfO₂, less this stack's.", "check_against_measurements": "This method missed its check: for six elements, differences between mean shifts were 0.32 V off, where 0.25 was allowed and predicting no change gives 0.44. That supports a large change's direction, and not its size. The other quantities are unchecked. No measured shift was compared for B.", "limits": "There is no silicon channel, gate metal or fixed charge, and the layer was put at the interface by hand. The potentials have no explicit long-range electrostatics. PET-MAD's energies favour large dipoles more than r²SCAN's do, so it probably exaggerates differences between layers. The slab's free faces can set its gap.", "note": "This is one small glass. Its step scatters by about 0.8 V from glass to glass, so only the mean of many is a prediction. A state's shares are as the DFT code divides it among the atoms, and another division would give other shares.", "caution": "Some of these results are doubtful; see the notes after them.", "zero_of_the_shifts": "The blank only adds HfO₂ to HfO₂, which should shift nothing, yet its vacuum step lies 0.26 ± 0.05 V from that of the stack with no layer, for an unknown cause. So the zero of these shifts is unsure by about that much, and those from the blank were mostly more negative than the measured ones. This layer's mean shift is negative from the blank and positive from the stack with no layer, so the calculation doesn't show which way it moves a threshold.", "threshold_shift_of_all_cells_V": {"mean": -0.07, "standard_error": 0.08, "cells": 127, "mean_from_the_stack_with_no_layer": 0.189}, "r2SCAN": {"vacuum_step_hafnia_less_silica_eV": -1.431, "slab_gap_eV": 4.05, "highest_filled_state_shares": {"Si": 0.0, "O": 0.95, "Hf": 0.04, "B": 0.01}, "lowest_empty_state_shares": {"Si": 0.0, "O": 0.42, "Hf": 0.58, "B": 0.0}, "threshold_shift_V": 0.164, "largest_force_left_eV_per_angstrom": 0.057, "dopants": {"B": {"effective_coordination_number": 3.05, "oxygen_bond_angstrom": 1.387, "share_of_its_oxygens_on_Si": 0.35, "share_of_its_oxygens_on_Hf": 0.65}}, "Si_O_Si_bridges": 42, "oxygens_on_one_Si": 12, "O_O_bonds": 0}, "structure_from_the_learned_potentials": {"cell_angstrom": [10.5, 10.5, 29.0], "elements": "Si O Si O O O O O O Si O O Si O O O Si O O O Si O O O Si O O O O O Si O Si Si Si Si Si Si O O O O O Si Si O O O Si O O Si O Si Si O O Si O Si O O O O Si O O O O O Si O O O O Hf O O O O Hf O O Hf O Hf Hf O O O O O Hf O Hf O Hf O Hf Hf Hf O Hf O Hf O Hf O Hf O O Hf O O Hf O Hf O O O O O O Hf Hf Hf Hf O O O O Hf O O O O O O O O O Hf O O O O O B O B O B O O B O B O B B O O B O", "tags": "11010110011110111000000011111010111100011100100100101001100110111001000112222112122212121111211211121212221122211211221112111221122222221111221211111111111111111111", "positions_angstrom": [[9.326, 3.41, 12.525], [8.155, 2.371, 12.958], [9.562, 9.841, 6.731], [9.527, 8.893, 15.417], [8.583, 8.67, 6.123], [0.129, 2.506, 12.325], [2.588, 1.765, 12.234], [3.155, 3.699, 8.287], [9.185, 4.072, 6.027], [1.794, 5.735, 11.143], [2.803, 9.64, 10.97], [8.374, 10.365, 12.278], [7.953, 7.673, 9.832], [2.905, 9.26, 8.019], [4.416, 8.008, 10.031], [6.06, 3.63, 10.305], [3.04, 8.773, 9.554], [1.441, 1.63, 7.722], [7.373, 2.01, 6.206], [2.531, 6.176, 7.736], [7.741, 3.559, 6.658], [5.068, 5.57, 8.016], [2.299, 7.861, 5.796], [6.284, 1.317, 8.478], [1.602, 8.555, 11.355], [1.396, 2.828, 10.029], [8.528, 6.161, 9.876], [5.267, 5.949, 11.427], [5.928, 1.033, 12.45], [8.574, 0.166, 7.748], [5.479, 8.342, 14.453], [7.752, 3.458, 8.313], [5.306, 7.563, 11.359], [6.927, 2.555, 9.411], [5.604, 4.405, 11.68], [7.487, 1.191, 12.043], [7.122, 0.737, 7.221], [2.515, 6.272, 6.119], [0.587, 4.054, 7.742], [1.95, 7.103, 12.07], [4.386, 3.57, 12.273], [3.042, 5.536, 10.087], [2.121, 0.061, 5.818], [1.067, 1.28, 6.153], [8.634, 7.949, 14.481], [4.037, 5.784, 5.642], [10.129, 0.573, 5.819], [0.411, 9.402, 12.004], [3.575, 5.255, 8.571], [0.416, 9.106, 7.243], [0.296, 5.745, 10.477], [7.108, 8.424, 6.822], [9.013, 4.293, 11.193], [5.492, 5.781, 6.456], [1.964, 9.177, 6.693], [9.114, 8.692, 10.323], [5.03, 8.211, 12.862], [1.657, 3.068, 8.458], [7.347, 8.009, 8.382], [1.563, 2.852, 11.649], [9.034, 7.925, 12.913], [6.373, 9.893, 6.663], [1.6, 7.995, 9.793], [1.844, 4.411, 12.079], [9.318, 9.135, 11.871], [0.985, 2.749, 5.444], [1.237, 5.369, 5.571], [7.74, 1.688, 10.512], [6.233, 7.219, 6.19], [6.572, 4.59, 6.13], [0.334, 4.105, 6.141], [7.084, 8.392, 14.59], [0.304, 9.39, 20.08], [2.317, 8.138, 21.735], [0.554, 3.204, 23.55], [4.066, 7.024, 22.022], [5.811, 5.618, 21.536], [0.592, 1.488, 19.86], [4.542, 1.972, 19.848], [7.57, 0.397, 23.487], [5.645, 0.238, 19.204], [4.061, 3.208, 23.549], [0.56, 0.395, 23.493], [4.059, 1.773, 22.024], [4.922, 7.06, 15.278], [0.566, 7.021, 22.029], [9.33, 5.36, 19.488], [7.557, 3.207, 23.546], [9.224, 3.415, 17.534], [7.541, 4.347, 19.418], [9.772, 0.662, 17.647], [0.279, 6.937, 19.782], [9.308, 4.357, 23.124], [5.892, 3.311, 17.757], [5.641, 3.73, 19.756], [2.304, 0.361, 21.539], [9.065, 0.07, 19.451], [3.137, 2.051, 15.048], [7.587, 4.408, 17.289], [2.307, 4.356, 23.124], [2.049, 10.342, 19.463], [5.809, 2.889, 21.729], [0.526, 9.838, 16.392], [4.058, 5.648, 23.49], [0.555, 1.771, 22.022], [4.072, 8.456, 23.55], [7.513, 7.804, 18.217], [5.005, 0.856, 17.095], [5.81, 4.358, 23.118], [7.565, 8.457, 23.548], [5.816, 8.141, 21.727], [4.283, 1.902, 13.228], [0.506, 4.211, 19.278], [9.308, 5.617, 21.543], [2.337, 5.066, 19.068], [6.623, 4.445, 12.99], [9.318, 9.609, 23.12], [9.319, 8.139, 21.735], [2.683, 3.437, 17.907], [2.321, 6.461, 17.709], [7.494, 1.48, 19.871], [0.57, 8.454, 23.556], [1.39, 8.551, 18.324], [4.208, 3.013, 16.613], [0.491, 2.419, 17.917], [7.561, 1.773, 22.018], [5.818, 9.606, 23.119], [3.965, 9.772, 19.531], [1.824, 0.642, 17.681], [5.813, 0.364, 21.536], [7.556, 5.649, 23.496], [7.565, 7.024, 22.023], [4.062, 0.397, 23.492], [2.307, 2.885, 21.738], [9.314, 0.364, 21.532], [2.302, 5.613, 21.54], [5.578, 2.954, 14.667], [8.724, 6.088, 17.723], [4.21, 5.032, 19.635], [4.498, 4.931, 16.198], [0.56, 5.646, 23.501], [2.317, 9.606, 23.124], [7.326, 9.5, 19.434], [9.308, 2.891, 21.73], [1.299, 0.462, 14.992], [1.796, 8.249, 16.106], [9.46, 8.576, 18.377], [1.763, 1.702, 15.316], [4.983, 9.75, 15.203], [1.904, 7.677, 17.299], [5.976, 9.276, 17.402], [8.604, 5.113, 14.526], [0.993, 2.594, 15.97], [6.813, 7.94, 10.95], [0.163, 8.261, 19.182], [6.259, 6.264, 17.14], [9.478, 5.404, 10.527], [7.695, 6.905, 19.921], [5.312, 10.112, 16.525], [5.202, 6.106, 16.233], [9.48, 4.507, 13.723], [7.521, 4.317, 15.115], [6.512, 3.827, 14.209], [8.68, 6.377, 14.95]]}, "structure_after_r2SCAN": {"cell_angstrom": [10.5, 10.5, 29.0], "elements": "Si O Si O O O O O O Si O O Si O O O Si O O O Si O O O Si O O O O O Si O Si Si Si Si Si Si O O O O O Si Si O O O Si O O Si O Si Si O O Si O Si O O O O Si O O O O O Si O O O O Hf O O O O Hf O O Hf O Hf Hf O O O O O Hf O Hf O Hf O Hf Hf Hf O Hf O Hf O Hf O Hf O O Hf O O Hf O Hf O O O O O O Hf Hf Hf Hf O O O O Hf O O O O O O O O O Hf O O O O O B O B O B O O B O B O B B O O B O", "tags": "11010110011110111000000011111010111100011100100100101001100110111001000112222112122212121111211211121212221122211211221112111221122222221111221211111111111111111111", "positions_angstrom": [[9.369, 3.34, 12.404], [8.169, 2.34, 12.865], [9.562, 9.841, 6.731], [9.485, 8.813, 15.166], [8.583, 8.67, 6.123], [0.153, 2.401, 12.272], [2.628, 1.693, 12.064], [3.155, 3.699, 8.287], [9.185, 4.072, 6.027], [1.795, 5.687, 11.154], [2.903, 9.548, 10.972], [8.464, 10.335, 12.212], [7.995, 7.669, 9.802], [2.905, 9.26, 8.019], [4.458, 7.942, 9.873], [6.058, 3.54, 10.256], [3.066, 8.724, 9.524], [1.441, 1.63, 7.722], [7.373, 2.01, 6.206], [2.531, 6.176, 7.736], [7.741, 3.559, 6.658], [5.068, 5.57, 8.016], [2.299, 7.861, 5.796], [6.284, 1.317, 8.478], [1.672, 8.502, 11.354], [1.357, 2.838, 10.004], [8.544, 6.152, 9.876], [5.335, 5.901, 11.242], [5.99, 0.96, 12.236], [8.574, 0.166, 7.748], [5.458, 8.25, 14.224], [7.752, 3.458, 8.313], [5.336, 7.512, 11.203], [6.969, 2.519, 9.385], [5.602, 4.368, 11.58], [7.563, 1.138, 11.93], [7.122, 0.737, 7.221], [2.515, 6.272, 6.119], [0.587, 4.054, 7.742], [1.963, 7.052, 12.078], [4.382, 3.545, 12.184], [3.036, 5.513, 10.091], [2.121, 0.061, 5.818], [1.067, 1.28, 6.153], [8.607, 7.874, 14.224], [4.037, 5.784, 5.642], [10.129, 0.573, 5.819], [0.479, 9.387, 11.944], [3.575, 5.255, 8.571], [0.416, 9.106, 7.243], [0.309, 5.738, 10.474], [7.108, 8.424, 6.822], [9.065, 4.195, 11.056], [5.492, 5.781, 6.456], [1.964, 9.177, 6.693], [9.165, 8.715, 10.2], [4.943, 8.126, 12.672], [1.657, 3.068, 8.458], [7.347, 8.009, 8.382], [1.574, 2.802, 11.605], [9.09, 7.833, 12.685], [6.373, 9.893, 6.663], [1.63, 7.965, 9.787], [1.835, 4.351, 12.075], [9.399, 9.119, 11.748], [0.985, 2.749, 5.444], [1.237, 5.369, 5.571], [7.869, 1.659, 10.42], [6.233, 7.219, 6.19], [6.572, 4.59, 6.13], [0.334, 4.105, 6.141], [7.065, 8.33, 14.267], [0.442, 9.146, 19.723], [2.43, 7.901, 21.352], [0.667, 2.967, 23.168], [4.179, 6.787, 21.639], [5.925, 5.381, 21.153], [0.702, 1.249, 19.494], [4.636, 1.802, 19.496], [7.683, 0.16, 23.104], [5.776, 0.06, 18.85], [4.175, 2.971, 23.166], [0.674, 0.158, 23.11], [4.173, 1.536, 21.641], [4.949, 6.977, 15.081], [0.679, 6.784, 21.646], [9.454, 5.097, 19.109], [7.671, 2.97, 23.163], [9.328, 3.31, 17.367], [7.596, 4.175, 19.138], [9.868, 0.501, 17.298], [0.431, 6.697, 19.373], [9.422, 4.12, 22.741], [5.949, 3.168, 17.478], [5.688, 3.616, 19.452], [2.418, 0.124, 21.156], [9.191, -0.161, 19.084], [3.187, 1.914, 14.792], [7.641, 4.228, 17.031], [2.421, 4.119, 22.741], [2.17, 10.126, 19.08], [5.923, 2.652, 21.346], [0.584, 9.704, 16.045], [4.172, 5.411, 23.107], [0.669, 1.534, 21.639], [4.185, 8.219, 23.167], [7.631, 7.61, 17.873], [5.082, 0.762, 16.794], [5.924, 4.121, 22.735], [7.679, 8.22, 23.165], [5.93, 7.904, 21.344], [4.339, 1.801, 13.015], [0.662, 3.995, 19.005], [9.422, 5.38, 21.16], [2.406, 4.968, 18.712], [6.64, 4.415, 12.856], [9.432, 9.372, 22.736], [9.433, 7.902, 21.352], [2.747, 3.294, 17.588], [2.384, 6.269, 17.251], [7.623, 1.251, 19.496], [0.684, 8.217, 23.173], [1.509, 8.361, 17.919], [4.284, 2.867, 16.326], [0.616, 2.273, 17.617], [7.674, 1.536, 21.635], [5.932, 9.369, 22.736], [4.09, 9.584, 19.157], [1.926, 0.463, 17.313], [5.926, 0.127, 21.153], [7.67, 5.412, 23.113], [7.679, 6.787, 21.64], [4.176, 0.16, 23.109], [2.42, 2.648, 21.356], [9.428, 0.127, 21.149], [2.415, 5.376, 21.157], [5.675, 2.793, 14.454], [8.816, 5.887, 17.383], [4.283, 4.954, 19.256], [4.579, 4.792, 15.901], [0.673, 5.409, 23.118], [2.43, 9.37, 22.741], [7.441, 9.285, 19.08], [9.421, 2.654, 21.347], [1.363, 0.319, 14.642], [1.755, 8.048, 15.668], [9.586, 8.362, 18.023], [1.807, 1.555, 15.006], [4.966, 9.671, 14.926], [1.946, 7.479, 16.854], [6.092, 9.195, 17.044], [8.624, 5.046, 14.326], [1.018, 2.434, 15.656], [6.848, 7.955, 10.907], [0.298, 8.043, 18.801], [6.333, 6.108, 16.865], [9.501, 5.368, 10.479], [7.82, 6.703, 19.555], [5.372, 10.029, 16.215], [5.262, 5.971, 15.97], [9.547, 4.482, 13.553], [7.606, 4.17, 14.909], [6.587, 3.697, 14.02], [8.592, 6.317, 14.718]]}, "notes_on_the_results": {"known_limit": "The melt's height was fixed by an assumed volume for each oxide, mostly near its crystal's, so the added thickness largely repeats that input, and says little about which volumes suit a glass. Also, the blank's own HfO₂ opens about two Si–O–Si bridges a cell, and leaves about four more oxygens on one Si, so a gain in bridges against the blank needn't mean that a layer makes any. "}, "run_times": ["melt and quench of 2 cells with the learned potential PET-MAD, 64 runs (164 atoms): 2,351 to 4,803 s each on 4 vCPUs (AMD EPYC, Intel Xeon).", "r²SCAN relaxation, 128 runs (164 atoms): 96 to 655 s each on 16 vCPUs (AMD EPYC, Intel Xeon).", "HSE06 single point, 4 runs (164 atoms): 414 to 902 s each on 16 vCPUs (AMD EPYC, Intel Xeon)."]}